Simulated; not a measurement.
{"formula": "MgAg", "space_group": "Pm-3m", "property": "relaxed structure and ground state", "method": {"name": "rev-vdW-DF2", "program": "VASP 6.6.1", "in_general": "The crystal is relaxed with density functional theory in VASP, a plane-wave PAW code, using rev-vdW-DF2, a nonlocal van der Waals functional, with spin. DFT starts from a learned potential's guess (PET-MAD or PET-OMat) where that lies near the starting structure, and from the starting structure too where the guess goes far. A few collinear magnetic orders are tried wherever a moment survives, and the relaxation keeps the starting symmetry unless such an order lowers it. All this is at 0 K, for perfectly ordered crystals, without zero-point energy, spin–orbit coupling or a Hubbard U. VASP gives the energies, forces and stresses, and our own optimiser moves the atoms and the cell, with the stress corrected for the finite cutoff."}, "values": {"volume_Å3_per_atom": 18.1, "density_g_per_cm3": 6.06, "formation_energy_eV_per_atom": -0.251, "band_gap_eV": 0.0, "magnetic_order": "none"}, "structure": {"cell": {"a": 3.308}, "sites": [["Mg", "1a", 0, 0, 0], ["Ag", "1b", 0.5, 0.5, 0.5]], "relaxed_in": "rev-vdW-DF2", "starting_structure": "a measured one from the Crystallography Open Database", "before_relaxation": {"space_group": "Pm-3m", "cell": {"a": 3.311}, "sites": [["Mg", "1a", 0, 0, 0], ["Ag", "1b", 0.5, 0.5, 0.5]]}}, "measured": ["Measured at an unlisted temperature: a = 3.311 Å (Matsuo et al., Scripta Metallurgica, 1978; COD 1509456). The relaxed volume is 0.3% smaller."], "notes_on_the_results": {"notes": ["Relaxed MgAg: space group Pm-3m, 2 atoms in the primitive cell, 18.10 Å³ per atom, 6.06 g/cm³", "Neighbours: Mg has 8 Ag at 2.87 Å and 6 Mg at 3.31 Å. Ag has 8 Mg at 2.87 Å and 6 Ag at 3.31 Å.", "Formation energy: −0.251 eV per atom, from hcp Mg (space group P6_3/mmc) and fcc Ag (space group Fm-3m).", "Magnetism: no moments. No lower state came from starting with parallel spins.", "Band gap (rev-vdW-DF2): none, so it is a metal. The density of states at the Fermi level, averaged over about 0.1 eV, is 0.28 per eV per atom."]}, "run_times": {"this_calculation": ["The learned potential PET-MAD, first guess at the structure, which DFT may not use (2 atoms): 14 s on 4 vCPUs (Intel Xeon).", "VASP, rev-vdW-DF2 single point, 3 runs (2 atoms, light settings): from 16 s (1,024 k-points, spin-polarised) to 34 s (128 k-points, spin-polarised) on 16 vCPUs, summing to 67 s.", "The learned potential PET-OMat, finite-difference Hessian to precondition DFT's relaxation, 2 runs (2 atoms): 9 to 10 s each on 4 vCPUs (Intel Xeon).", "VASP, rev-vdW-DF2 relaxation, 2 runs (2 atoms, 3 steps): 38 s (1,372 k-points) and 61 s (3,456 k-points) on 16 vCPUs (AMD EPYC).", "VASP, rev-vdW-DF2 single point with band energies (2 atoms, 1,372 k-points, bands at 118 k-points): 25 s on 16 vCPUs (AMD EPYC).", "Together these used 53 vCPU-minutes."]}}